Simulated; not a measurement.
{"material": "amorphous Si₀.₉Hf₀.₁O₂ on Si", "family": "amorphous insulators on silicon, germanium and other cubic channels", "design": {"channel": "Si", "host": "Si", "guest": "Hf", "share": 0.1, "nitrogen": 0}, "what": "one periodic stack of amorphous Si₀.₉Hf₀.₁O₂ and Si(001), with two interfaces", "formula": "Hf4O100Si126", "method": "A stack is periodic, with two abrupt interfaces on Si(001), and has no native oxide, interlayer, hydrogen or fixed charge. The insulator has just enough extra anions to take the electrons of the faces' cut bonds. The insulator was melted and quenched between the faces by the learned potential PET-MAD, with every mass set to 25 u, under restraints that keep the channel whole, its back bonds free of anions, the anions apart and the film unpolarised. Then r²SCAN relaxed it for up to about eight steps at one k-point, with the channel's inner planes held, and lined up the two sides by the potentials at their atoms. The insulator's edges are medians over 6 cells of the glass alone, which PET-MAD quenched and r²SCAN relaxed. They are from PBE0 with 1/ε∞ of exact exchange, in one snapshot of PET-MAD's zero-point and 300 K vibrations. The channel's edges are HSE06's at r²SCAN's lattice, with the valence edge raised as spin–orbit coupling raises r²SCAN's. The code is our DFT code, but for the channel's lattice and spin–orbit shift and the glass's ε∞, which are VASP's.", "check_against_measurements": {"summary": "This method failed its check, against internal photoemission from one group on 12 channels and photoemission from seven groups on silicon. Between channels, a change in the insulator's conduction edge over the channel's valence edge was 0.68 eV off (root mean square), where 0.5 was allowed and predicting no change gives 0.70. A change of insulator was 0.69 eV off for electrons, against 0.64, and 0.87 for holes, against 0.92. Without silica, both were about twice as far off as predicting no change. Against internal photoemission, the conduction edges of insulators other than silica lay 0.5 eV too low on silicon, on average, and 0.5 eV too high on germanium. Barriers for holes were 0.7 eV too high on average, and Al₂O₃'s and HfO₂'s on silicon 0.9 to 2.3 eV too high. Nine of the alloy channels weren't compared, SiGe among them. The channel's gap, which the barrier for electrons subtracts, is unchecked, as are the density, the permittivity and the bonds.", "properties": {}}, "caveats": ["The potential feels no long-range field, and it sets where the ions near the interface end up, and so the interface's dipole. Melting eight pairs again in r²SCAN moved their mean barriers by up to 0.7 eV, and the standard errors leave that out.", "A stack has a gap if r²SCAN gives it over 0.3 eV at its one k-point. The others are averaged in, and the mean is unsound if they are the majority.", "By our own rule, a cell is partly crystallised if its cations' strongest Bragg peak is over half a perfect crystal's. Glassy ones have 0.15 to 0.4 of it, and some lie between.", "The hybrid's gaps of these glasses can miss those of real films by about 2 eV either way. Silica's is 9.9 eV against a measured 8.9 (Afanas'ev and Stesmans, 2000)."], "against_photoemission": "This very pair wasn't compared. In the check's SiO₂ on Si, the insulator's conduction edge over the channel's valence edge is 0.11 eV below the median of 3 series of measurements (whose values span 0.2 eV), and the barrier for holes is 1.13 eV above the median of 5 series of measurements (whose values span 0.5 eV). This design may miss by another amount.", "this_stack": {"electron_barrier_ev": 2.907, "hole_barrier_ev": 5.107, "r2scan_gap_at_one_k_point_ev": 0.42}, "mean_of_all_stacks": {"electron_barrier_ev": 2.596, "hole_barrier_ev": 5.419, "percent_with_a_gap": 80.0}, "partly_crystallised": false, "strongest_bragg_peak_of_the_cations": 0.238, "mean_atom_of_the_channel_faces": {"bonds_to_insulator_anions": 2.0, "bonds_to_insulator_cations": 0.0, "bonds_along_the_face": 0.125, "share_with_under_four_bonds": 0.062}, "largest_force_left_ev_angstrom": 0.021, "quench_ps": 13.8, "structure_from_learned_potential": {"lattice_angstrom": [[10.88, 0.0, 0.0], [0.0, 10.88, 0.0], [0.0, 0.0, 31.399]], "sites_fractional": [["Si", 0.9693, 0.9898, 0.4316], ["Si", 0.2657, 0.2927, 0.4122], ["Si", 0.934, 0.4943, 0.4547], ["Si", 0.2563, 0.7704, 0.435], ["Si", 0.4676, 0.9712, 0.4347], ["Si", 0.7482, 0.2794, 0.4307], ["Si", 0.4685, 0.4898, 0.4287], ["Si", 0.765, 0.7803, 0.4337], ["Si", 0.096, 0.3925, 0.3898], ["Si", 0.3725, 0.1204, 0.3895], ["Si", 0.118, 0.88, 0.3917], ["Si", 0.361, 0.6321, 0.3887], ["Si", 0.6202, 0.391, 0.3871], ["Si", 0.8606, 0.1311, 0.3902], ["Si", 0.6159, 0.8751, 0.3907], ["Si", 0.8753, 0.6249, 0.3953], ["Si", 0.997, 0.2474, 0.3467], ["Si", 0.2457, 0.9985, 0.3465], ["Si", 0.0001, 0.747, 0.3487], ["Si", 0.2435, 0.4969, 0.3465], ["Si", 0.5015, 0.2501, 0.3468], ["Si", 0.7437, 0.9995, 0.3469], ["Si", 0.4974, 0.7475, 0.3465], ["Si", 0.7537, 0.5083, 0.3466], ["Si", 0.125, 0.125, 0.3032], ["Si", 0.375, 0.375, 0.3032], ["Si", 0.125, 0.625, 0.3032], ["Si", 0.375, 0.875, 0.3032], ["Si", 0.625, 0.125, 0.3032], ["Si", 0.875, 0.375, 0.3032], ["Si", 0.625, 0.625, 0.3032], ["Si", 0.875, 0.875, 0.3032], ["Si", 0.0, 0.0, 0.2599], ["Si", 0.25, 0.25, 0.2599], ["Si", 0.0, 0.5, 0.2599], ["Si", 0.25, 0.75, 0.2599], ["Si", 0.5, 0.0, 0.2599], ["Si", 0.75, 0.25, 0.2599], ["Si", 0.5, 0.5, 0.2599], ["Si", 0.75, 0.75, 0.2599], ["Si", 0.125, 0.375, 0.2166], ["Si", 0.375, 0.125, 0.2166], ["Si", 0.125, 0.875, 0.2166], ["Si", 0.375, 0.625, 0.2166], ["Si", 0.625, 0.375, 0.2166], ["Si", 0.875, 0.125, 0.2166], ["Si", 0.625, 0.875, 0.2166], ["Si", 0.875, 0.625, 0.2166], ["Si", 0.0, 0.25, 0.1732], ["Si", 0.25, 0.0, 0.1732], ["Si", 0.0, 0.75, 0.1732], ["Si", 0.25, 0.5, 0.1732], ["Si", 0.5, 0.25, 0.1732], ["Si", 0.75, 0.0, 0.1732], ["Si", 0.5, 0.75, 0.1732], ["Si", 0.75, 0.5, 0.1732], ["Si", 0.125, 0.125, 0.1299], ["Si", 0.375, 0.375, 0.1299], ["Si", 0.125, 0.625, 0.1299], ["Si", 0.375, 0.875, 0.1299], ["Si", 0.625, 0.125, 0.1299], ["Si", 0.875, 0.375, 0.1299], ["Si", 0.625, 0.625, 0.1299], ["Si", 0.875, 0.875, 0.1299], ["Si", 0.0023, 0.9909, 0.0843], ["Si", 0.2561, 0.2471, 0.0869], ["Si", 0.0058, 0.4947, 0.086], ["Si", 0.254, 0.7495, 0.0848], ["Si", 0.5049, 0.9973, 0.0855], ["Si", 0.751, 0.2461, 0.087], ["Si", 0.4989, 0.4984, 0.0886], ["Si", 0.7663, 0.7402, 0.0865], ["Si", 0.1553, 0.3933, 0.0454], ["Si", 0.3783, 0.12, 0.041], ["Si", 0.127, 0.8609, 0.0374], ["Si", 0.3901, 0.6288, 0.0433], ["Si", 0.6222, 0.3721, 0.0467], ["Si", 0.8741, 0.1209, 0.0436], ["Si", 0.6455, 0.8743, 0.0483], ["Si", 0.8853, 0.6111, 0.0378], ["Si", 0.0324, 0.251, 0.0122], ["Si", 0.2222, 0.0248, 0.9991], ["Si", 0.0488, 0.6932, 0.9926], ["Si", 0.2989, 0.523, 0.9858], ["Si", 0.4798, 0.2732, 0.0006], ["Si", 0.7908, 0.0395, 0.9779], ["Si", 0.5664, 0.7149, 0.0091], ["Si", 0.6995, 0.5319, 0.0047], ["O", 0.5192, 0.7011, 0.6179], ["Si", 0.7082, 0.1034, 0.8439], ["O", 0.9354, 0.2999, 0.8864], ["O", 0.4185, 0.5411, 0.8284], ["Si", 0.4447, 0.8982, 0.8821], ["Si", 0.1655, 0.5788, 0.504], ["O", 0.2746, 0.6893, 0.6074], ["O", 0.8764, 0.5599, 0.7696], ["O", 0.0915, 0.7161, 0.7508], ["Si", 0.8845, 0.3296, 0.8395], ["O", 0.2223, 0.2969, 0.8304], ["O", 0.3676, 0.3767, 0.4363], ["O", 0.0178, 0.4248, 0.7112], ["O", 0.6692, 0.4771, 0.9577], ["O", 0.676, 0.1147, 0.8938], ["O", 0.4254, 0.2197, 0.5111], ["Si", 0.2466, 0.3499, 0.8787], ["Si", 0.7788, 0.2222, 0.5521], ["O", 0.1792, 0.3192, 0.6542], ["O", 0.2026, 0.9499, 0.6268], ["O", 0.6581, 0.1411, 0.538], ["O", 0.35, 0.1349, 0.6328], ["O", 0.2424, 0.0664, 0.8652], ["Si", 0.6098, 0.7283, 0.9151], ["Si", 0.5367, 0.4542, 0.8207], ["O", 0.5298, 0.027, 0.4776], ["Si", 0.3078, 0.0339, 0.8204], ["Si", 0.7791, 0.5693, 0.81], ["O", 0.7596, 0.9689, 0.8308], ["O", 0.4984, 0.4541, 0.5513], ["O", 0.3913, 0.3869, 0.9854], ["O", 0.8268, 0.6748, 0.6287], ["O", 0.585, 0.8434, 0.8834], ["Si", 0.8753, 0.2107, 0.6446], ["Si", 0.638, 0.466, 0.5694], ["O", 0.5424, 0.7582, 0.9602], ["O", 0.6021, 0.398, 0.8629], ["O", 0.2789, 0.2963, 0.5767], ["O", 0.2018, 0.5055, 0.7668], ["O", 0.6676, 0.7359, 0.6864], ["O", 0.2102, 0.6874, 0.8267], ["Si", 0.5114, 0.1948, 0.7853], ["Si", 0.8777, 0.4638, 0.7303], ["O", 0.9116, 0.8451, 0.8775], ["Si", 0.134, 0.6436, 0.6006], ["O", 0.2813, 0.9601, 0.7176], ["O", 0.6287, 0.4583, 0.6205], ["O", 0.6424, 0.532, 0.7945], ["O", 0.3632, 0.8705, 0.4491], ["Hf", 0.5236, 0.4376, 0.9182], ["O", 0.8694, 0.8842, 0.4451], ["O", 0.4127, 0.9355, 0.8327], ["Si", 0.5316, 0.4345, 0.6591], ["Si", 0.9515, 0.2138, 0.9271], ["O", 0.7718, 0.1903, 0.6807], ["O", 0.4113, 0.8952, 0.5946], ["O", 0.7963, 0.2135, 0.8279], ["Si", 0.7779, 0.6572, 0.5176], ["O", 0.8116, 0.1788, 0.5995], ["O", 0.9247, 0.8513, 0.7894], ["O", 0.9984, 0.3038, 0.9651], ["O", 0.1186, 0.1304, 0.004], ["Si", 0.0337, 0.1351, 0.5168], ["O", 0.0463, 0.0528, 0.5589], ["O", 0.1949, 0.7054, 0.4774], ["O", 0.3212, 0.7221, 0.753], ["O", 0.5339, 0.2324, 0.9517], ["O", 0.1651, 0.2118, 0.5099], ["Si", 0.5351, 0.6984, 0.6689], ["Si", 0.8889, 0.7695, 0.5962], ["O", 0.6415, 0.0298, 0.9708], ["O", 0.7321, 0.3637, 0.5515], ["O", 0.7115, 0.7365, 0.4802], ["O", 0.5936, 0.3481, 0.6931], ["Si", 0.2014, 0.6498, 0.7782], ["O", 0.8629, 0.9077, 0.6094], ["O", 0.8968, 0.7715, 0.7063], ["Si", 0.9868, 0.8189, 0.7447], ["O", 0.1942, 0.9809, 0.7921], ["O", 0.4244, 0.6901, 0.5418], ["O", 0.3592, 0.5556, 0.9393], ["O", 0.3901, 0.3483, 0.8888], ["O", 0.0935, 0.5383, 0.6351], ["O", 0.3746, 0.1309, 0.7867], ["O", 0.6825, 0.5968, 0.5505], ["Si", 0.8781, 0.8043, 0.9258], ["O", 0.1622, 0.6, 0.9825], ["O", 0.576, 0.1236, 0.8232], ["O", 0.6412, 0.2386, 0.4653], ["Si", 0.3421, 0.8302, 0.7216], ["Si", 0.5604, 0.1589, 0.4993], ["Hf", 0.0283, 0.9845, 0.6151], ["Si", 0.0598, 0.4089, 0.6597], ["O", 0.3011, 0.0629, 0.5558], ["O", 0.9932, 0.7312, 0.9462], ["O", 0.4959, 0.5621, 0.6831], ["O", 0.6052, 0.1712, 0.7446], ["O", 0.5431, 0.6115, 0.8946], ["O", 0.3478, 0.7955, 0.8958], ["O", 0.8302, 0.1562, 0.9491], ["O", 0.8654, 0.7432, 0.5467], ["Si", 0.162, 0.0272, 0.7444], ["Si", 0.2945, 0.2011, 0.5371], ["O", 0.9852, 0.334, 0.8012], ["O", 0.1519, 0.173, 0.741], ["O", 0.5052, 0.55, 0.4749], ["O", 0.8573, 0.5544, 0.4941], ["O", 0.9368, 0.3475, 0.6395], ["O", 0.0406, 0.7625, 0.6057], ["Si", 0.5748, 0.098, 0.9304], ["O", 0.7744, 0.7096, 0.8277], ["O", 0.0722, 0.4956, 0.4762], ["O", 0.459, 0.0225, 0.9122], ["O", 0.1925, 0.4867, 0.8815], ["Si", 0.3027, 0.2781, 0.6275], ["Hf", 0.1473, 0.3324, 0.7768], ["Si", 0.8404, 0.8439, 0.8318], ["O", 0.4942, 0.341, 0.7892], ["O", 0.1956, 0.2519, 0.9142], ["Si", 0.1811, 0.1045, 0.9098], ["O", 0.2939, 0.5062, 0.5105], ["O", 0.4084, 0.3715, 0.6417], ["O", 0.988, 0.1185, 0.6529], ["O", 0.864, 0.3618, 0.4488], ["Si", 0.319, 0.0106, 0.6039], ["O", 0.0466, 0.9473, 0.7265], ["O", 0.8138, 0.5399, 0.6921], ["Si", 0.8052, 0.6831, 0.6798], ["Si", 0.6911, 0.2613, 0.7163], ["O", 0.4437, 0.8068, 0.6872], ["O", 0.7567, 0.7174, 0.9239], ["Si", 0.4043, 0.7471, 0.5893], ["O", 0.8536, 0.9165, 0.959], ["Hf", 0.3195, 0.6213, 0.8741], ["O", 0.0253, 0.0521, 0.4742], ["O", 0.8304, 0.4679, 0.843], ["O", 0.0321, 0.0925, 0.9134], ["Si", 0.4323, 0.5528, 0.5203], ["O", 0.9026, 0.2097, 0.5223], ["O", 0.1127, 0.6014, 0.5517], ["O", 0.7927, 0.3454, 0.741], ["O", 0.2397, 0.0194, 0.9476]]}, "structure_after_r2scan": {"lattice_angstrom": [[10.88, 0.0, 0.0], [0.0, 10.88, 0.0], [0.0, 0.0, 31.399]], "sites_fractional": [["Si", 0.9661, 0.9933, 0.432], ["Si", 0.2661, 0.2959, 0.4122], ["Si", 0.9239, 0.5013, 0.4549], ["Si", 0.2541, 0.7744, 0.434], ["Si", 0.464, 0.9743, 0.4344], ["Si", 0.7449, 0.2834, 0.4298], ["Si", 0.467, 0.4937, 0.4279], ["Si", 0.7614, 0.7861, 0.4339], ["Si", 0.0987, 0.3944, 0.3883], ["Si", 0.3695, 0.1217, 0.3899], ["Si", 0.1151, 0.884, 0.3917], ["Si", 0.359, 0.6354, 0.3883], ["Si", 0.6181, 0.3941, 0.3862], ["Si", 0.8591, 0.1342, 0.3904], ["Si", 0.6134, 0.8792, 0.3908], ["Si", 0.8699, 0.6297, 0.396], ["Si", 0.9975, 0.2477, 0.3464], ["Si", 0.2454, 0.9985, 0.3462], ["Si", 0.9991, 0.7472, 0.3489], ["Si", 0.2455, 0.4982, 0.3457], ["Si", 0.5006, 0.2501, 0.3466], ["Si", 0.7445, 0.0005, 0.3468], ["Si", 0.498, 0.7487, 0.3464], ["Si", 0.7546, 0.5093, 0.3463], ["Si", 0.125, 0.125, 0.3032], ["Si", 0.375, 0.375, 0.3032], ["Si", 0.125, 0.625, 0.3032], ["Si", 0.375, 0.875, 0.3032], ["Si", 0.625, 0.125, 0.3032], ["Si", 0.875, 0.375, 0.3032], ["Si", 0.625, 0.625, 0.3032], ["Si", 0.875, 0.875, 0.3032], ["Si", 0.0, 0.0, 0.2599], ["Si", 0.25, 0.25, 0.2599], ["Si", 0.0, 0.5, 0.2599], ["Si", 0.25, 0.75, 0.2599], ["Si", 0.5, 0.0, 0.2599], ["Si", 0.75, 0.25, 0.2599], ["Si", 0.5, 0.5, 0.2599], ["Si", 0.75, 0.75, 0.2599], ["Si", 0.125, 0.375, 0.2166], ["Si", 0.375, 0.125, 0.2166], ["Si", 0.125, 0.875, 0.2166], ["Si", 0.375, 0.625, 0.2166], ["Si", 0.625, 0.375, 0.2166], ["Si", 0.875, 0.125, 0.2166], ["Si", 0.625, 0.875, 0.2166], ["Si", 0.875, 0.625, 0.2166], ["Si", 0.0, 0.25, 0.1732], ["Si", 0.25, 0.0, 0.1732], ["Si", 0.0, 0.75, 0.1732], ["Si", 0.25, 0.5, 0.1732], ["Si", 0.5, 0.25, 0.1732], ["Si", 0.75, 0.0, 0.1732], ["Si", 0.5, 0.75, 0.1732], ["Si", 0.75, 0.5, 0.1732], ["Si", 0.125, 0.125, 0.1299], ["Si", 0.375, 0.375, 0.1299], ["Si", 0.125, 0.625, 0.1299], ["Si", 0.375, 0.875, 0.1299], ["Si", 0.625, 0.125, 0.1299], ["Si", 0.875, 0.375, 0.1299], ["Si", 0.625, 0.625, 0.1299], ["Si", 0.875, 0.875, 0.1299], ["Si", 0.0017, 0.9922, 0.0841], ["Si", 0.2561, 0.2486, 0.0865], ["Si", 0.0074, 0.4951, 0.0852], ["Si", 0.2538, 0.75, 0.0848], ["Si", 0.4998, 0.0035, 0.086], ["Si", 0.7516, 0.2457, 0.0872], ["Si", 0.5007, 0.4963, 0.0885], ["Si", 0.7692, 0.7387, 0.0869], ["Si", 0.158, 0.3948, 0.0435], ["Si", 0.3771, 0.1222, 0.0399], ["Si", 0.1272, 0.8631, 0.0375], ["Si", 0.3898, 0.6276, 0.0444], ["Si", 0.6252, 0.371, 0.0465], ["Si", 0.8759, 0.1254, 0.0431], ["Si", 0.6185, 0.852, 0.0549], ["Si", 0.8839, 0.6112, 0.037], ["Si", 0.032, 0.2519, 0.0125], ["Si", 0.2208, 0.0262, 0.9992], ["Si", 0.0461, 0.6992, 0.9939], ["Si", 0.2919, 0.5209, 0.9879], ["Si", 0.4826, 0.274, 0.0011], ["Si", 0.7956, 0.0497, 0.9771], ["Si", 0.5631, 0.7062, 0.0077], ["Si", 0.7002, 0.5298, 0.0042], ["O", 0.5174, 0.7162, 0.6151], ["Si", 0.7097, 0.1049, 0.8442], ["O", 0.9458, 0.309, 0.8859], ["O", 0.4213, 0.5488, 0.8285], ["Si", 0.4429, 0.9, 0.8824], ["Si", 0.1601, 0.5834, 0.5024], ["O", 0.2722, 0.6949, 0.6074], ["O", 0.8774, 0.5623, 0.7697], ["O", 0.0911, 0.7176, 0.7495], ["Si", 0.8873, 0.3344, 0.8398], ["O", 0.2167, 0.299, 0.8305], ["O", 0.3696, 0.3787, 0.4363], ["O", 0.0149, 0.4302, 0.7097], ["O", 0.6712, 0.4755, 0.9571], ["O", 0.6734, 0.1087, 0.8938], ["O", 0.4191, 0.2253, 0.5099], ["Si", 0.2427, 0.3544, 0.8784], ["Si", 0.7708, 0.2299, 0.5504], ["O", 0.1729, 0.3231, 0.6523], ["O", 0.1915, 0.9614, 0.6256], ["O", 0.6493, 0.1488, 0.5377], ["O", 0.3443, 0.1409, 0.6307], ["O", 0.2425, 0.0705, 0.8653], ["Si", 0.6082, 0.7316, 0.9155], ["Si", 0.5378, 0.4587, 0.8223], ["O", 0.5263, 0.0312, 0.4774], ["Si", 0.3076, 0.0387, 0.8206], ["Si", 0.7807, 0.5725, 0.8101], ["O", 0.7624, 0.9718, 0.83], ["O", 0.4902, 0.4624, 0.5519], ["O", 0.3985, 0.3896, 0.9849], ["O", 0.8292, 0.6778, 0.6285], ["O", 0.5828, 0.8441, 0.8829], ["Si", 0.8649, 0.2215, 0.6429], ["Si", 0.6302, 0.4741, 0.5696], ["O", 0.5418, 0.7649, 0.9607], ["O", 0.6018, 0.4026, 0.8646], ["O", 0.2766, 0.3054, 0.5754], ["O", 0.2034, 0.5082, 0.7656], ["O", 0.6651, 0.7405, 0.6843], ["O", 0.2124, 0.69, 0.8252], ["Si", 0.5114, 0.2005, 0.7852], ["Si", 0.8761, 0.4681, 0.7299], ["O", 0.9121, 0.8485, 0.8778], ["Si", 0.1319, 0.6492, 0.5995], ["O", 0.2803, 0.9667, 0.7173], ["O", 0.6209, 0.4656, 0.6209], ["O", 0.6441, 0.5345, 0.7954], ["O", 0.3615, 0.8722, 0.4497], ["Hf", 0.5192, 0.4398, 0.9203], ["O", 0.8675, 0.8877, 0.4467], ["O", 0.4129, 0.9411, 0.8332], ["Si", 0.5227, 0.446, 0.6594], ["Si", 0.9548, 0.2216, 0.9266], ["O", 0.7528, 0.2098, 0.6761], ["O", 0.3992, 0.9031, 0.592], ["O", 0.7998, 0.2161, 0.8307], ["Si", 0.7705, 0.6629, 0.5176], ["O", 0.8094, 0.1845, 0.5971], ["O", 0.9288, 0.8531, 0.7898], ["O", 0.0001, 0.3084, 0.9656], ["O", 0.1158, 0.1306, 0.003], ["Si", 0.0258, 0.1453, 0.5159], ["O", 0.0369, 0.0699, 0.5598], ["O", 0.1898, 0.7101, 0.4763], ["O", 0.3201, 0.7261, 0.7502], ["O", 0.534, 0.2322, 0.9517], ["O", 0.1558, 0.2241, 0.5095], ["Si", 0.5316, 0.7102, 0.6661], ["Si", 0.8878, 0.7729, 0.5955], ["O", 0.6454, 0.0339, 0.9724], ["O", 0.7239, 0.3712, 0.5521], ["O", 0.7058, 0.7443, 0.4807], ["O", 0.5861, 0.3735, 0.6971], ["Si", 0.2029, 0.6531, 0.7767], ["O", 0.8578, 0.9107, 0.6087], ["O", 0.8934, 0.776, 0.7066], ["Si", 0.987, 0.8214, 0.7443], ["O", 0.1945, 0.9857, 0.7921], ["O", 0.4164, 0.6957, 0.54], ["O", 0.3515, 0.5556, 0.9405], ["O", 0.3868, 0.3595, 0.8869], ["O", 0.091, 0.5444, 0.6342], ["O", 0.375, 0.1362, 0.7874], ["O", 0.6755, 0.6053, 0.5515], ["Si", 0.8777, 0.8093, 0.9262], ["O", 0.1596, 0.6067, 0.9843], ["O", 0.581, 0.1273, 0.8216], ["O", 0.6386, 0.2446, 0.4652], ["Si", 0.3415, 0.8369, 0.72], ["Si", 0.5544, 0.1645, 0.498], ["Hf", 0.0172, 0.9968, 0.6149], ["Si", 0.0554, 0.4148, 0.6582], ["O", 0.2893, 0.072, 0.554], ["O", 0.9914, 0.7359, 0.9471], ["O", 0.4815, 0.5772, 0.6797], ["O", 0.5989, 0.1812, 0.7427], ["O", 0.5391, 0.6137, 0.8969], ["O", 0.3455, 0.7973, 0.8954], ["O", 0.8299, 0.1653, 0.9468], ["O", 0.8627, 0.7456, 0.5462], ["Si", 0.1613, 0.0314, 0.7443], ["Si", 0.2872, 0.2105, 0.5354], ["O", 0.9832, 0.3382, 0.8], ["O", 0.1512, 0.1774, 0.7409], ["O", 0.5038, 0.552, 0.4747], ["O", 0.845, 0.5556, 0.4948], ["O", 0.9312, 0.356, 0.6379], ["O", 0.0391, 0.7682, 0.6046], ["Si", 0.575, 0.0967, 0.9316], ["O", 0.7764, 0.7129, 0.8275], ["O", 0.0622, 0.5017, 0.4764], ["O", 0.4586, 0.0206, 0.9141], ["O", 0.1864, 0.4904, 0.8805], ["Si", 0.2981, 0.2841, 0.6261], ["Hf", 0.1462, 0.3366, 0.7765], ["Si", 0.8431, 0.8466, 0.8318], ["O", 0.4943, 0.3457, 0.7909], ["O", 0.1993, 0.2552, 0.9149], ["Si", 0.182, 0.108, 0.9102], ["O", 0.2884, 0.5097, 0.5083], ["O", 0.4032, 0.3744, 0.6431], ["O", 0.9723, 0.1255, 0.6545], ["O", 0.8608, 0.3655, 0.4483], ["Si", 0.3082, 0.0187, 0.6018], ["O", 0.0464, 0.9504, 0.7266], ["O", 0.8095, 0.5454, 0.6926], ["Si", 0.8032, 0.6877, 0.6793], ["Si", 0.6825, 0.2758, 0.7152], ["O", 0.4441, 0.8194, 0.6857], ["O", 0.7553, 0.7237, 0.9245], ["Si", 0.3985, 0.7551, 0.5871], ["O", 0.855, 0.9241, 0.9586], ["Hf", 0.3178, 0.6222, 0.8742], ["O", 0.0219, 0.0552, 0.4751], ["O", 0.832, 0.472, 0.8434], ["O", 0.0329, 0.0985, 0.9131], ["Si", 0.426, 0.5575, 0.519], ["O", 0.893, 0.2179, 0.5199], ["O", 0.1114, 0.6068, 0.5507], ["O", 0.792, 0.3486, 0.7403], ["O", 0.2388, 0.0207, 0.9475]]}, "definitions": "The barrier for holes is the channel's valence edge less the insulator's, and that for electrons is the insulator's conduction edge less the channel's. By our own rule, the glass's valence edge passes over one filled level for every 20 anions, which in oxides usually puts it 0.2 to 0.7 eV under the highest, and with nitrogen can put it further. Its conduction edge passes over up to as many empty levels that are spread over fewer than ten atoms.", "run_times": ["r²SCAN and HSE06 on the channel's crystal in our DFT code (8 atoms): 26 s on 16 vCPUs (Intel Xeon).", "melt, quench and vibrations of the glass with PET-MAD, 6 runs (114 atoms): 2,569 to 2,647 s each on 4 vCPUs (AMD EPYC).", "r²SCAN relaxation of the glass in our DFT code, 6 runs (114 atoms): 123 to 323 s each on 16 vCPUs (AMD EPYC, Intel Xeon).", "levels of the glass in our DFT code, once with HSE06 and twice with dielectric-dependent PBE0, 6 runs (114 atoms): 223 to 369 s each on 16 vCPUs (AMD EPYC, Intel Xeon).", "melt and quench of the insulator on the channel with PET-MAD, 10 runs (230 atoms): 730 to 1,967 s each on 16 vCPUs (AMD EPYC, Intel Xeon).", "r²SCAN relaxation of the stack in our DFT code, 10 runs (230 atoms): 109 to 243 s each on 16 vCPUs (AMD EPYC, Intel Xeon)."]}